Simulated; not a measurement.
{"formula": "Ag3TcBr2Cl6", "space_group": "C2/m", "property": "band gap", "method": {"name": "HSE06, without phonons or spin–orbit coupling", "program": "dft", "known_error": "In our tests HSE06 and r²SCAN disagreed on which magnets are half-metals, as on Co₂MnSi and Co₂FeSi, and we have no test of one spin's gap against measurement."}, "notes": ["HSE06 exaggerates a metal's splitting of the spins, and can make a half-metal of one that really has no such gap, or no moments.", "The calculation keeps the crystal's symmetry, so it could miss a gap that needs orbitals or charges to order, or atoms to pair.", "Spin–orbit coupling, which is left out, can open a gap in a partly filled 4d or 5d shell.", "The remaining notes are on the crystal's structure and ground state.", "Without a U, r²SCAN+rVV10 can turn an insulating oxide or halide with moments into a metal.", "r²SCAN+rVV10 can give a metal moments that are too large, or that the real one lacks, and can choose the wrong order."], "caution": "The crystal's structure or ground state is in some doubt; see the notes after the results.", "values": {"band_gap_eV": 0.0, "gap_of_one_spin_eV": 1.88}, "structure": {"cell": {"a": 13.814, "b": 7.263, "c": 5.738, "beta": 92.5}, "sites": [["Ag", "2a", 0, 0, 0], ["Ag", "4f", 0.25, 0.25, 0.5], ["Tc", "2d", 0, 0.5, 0.5], ["Br", "4i", 0.1795, 0, 0.21], ["Cl", "4i", 0.3683, 0, 0.7447], ["Cl", "8j", 0.0775, 0.2682, 0.7284]], "relaxed_in": "r²SCAN+rVV10", "starting_structure": "a calculated one from the Alexandria database"}, "ground_state": {"method": "r²SCAN+rVV10", "program": "dft", "energy_above_hull_meV_per_atom": 12, "band_gap_eV": 0.0, "magnetic_order": "ferromagnetic", "kind_of_order_is_decided_in_this_method": false}, "notes_on_the_results": {"notes": ["It is a half-metal in HSE06: the minority spin has a gap of 1.88 eV, with the Fermi level about 0.3 eV above the gap's lower edge.", "In r²SCAN+rVV10 it isn't a half-metal.", "The remaining notes are on the crystal's structure and ground state.", "The magnetic order is undecided, since the lowest states are too close to rank with confidence.", "The ground state's Fermi level lies about 0.5 eV below a gap of about 0.4 eV, with 1 hole between them for every 12 atoms."]}, "run_times": {"this_property": ["HSE06 single point with band energies, 2 runs (12 atoms, 48 k-points, bands at 7 k-points, spin-polarised): 46 s to 2.9 min each on 16 vCPUs.", "PBEsol+U single point, 6 runs (12 atoms, 9 k-points, spin-polarised): 6 to 21 s each on 4 vCPUs (Intel Xeon), summing to 63 s.", "PBEsol+U search for the lowest filling of the orbitals (12 atoms, 9 k-points, spin-polarised, light settings): 6 s on 4 vCPUs (Intel Xeon).", "Together these used 63 vCPU-minutes."]}}